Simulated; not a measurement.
{"formula": "AgPb2PaS5", "space_group": "Cmc2_1", "property": "orbital make-up of the electronic states", "method": {"name": "r²SCAN+rVV10, with Löwdin's projections of the states", "program": "our DFT code", "known_error": "In our tests on 61 crystals, our DFT code and VASP agreed within 0.05 eV on a centre and 1 point on a share nine times in ten, but another choice of orbitals often changes a share by 10 to 60% of itself, and typically moves a centre by 0.1 eV, or by 0.3 for an early metal's d and 0.7 for a metal's p."}, "notes": ["Our DFT code projects the states on free atoms' orbitals, made orthogonal by Löwdin's method, and our own script averages over energy, so counts and shares are approximate.", "A shell's centre is the mean energy of the middle 80% of its filled states, over all its element's atoms, and its marks are the means around their 10% and 90% points. Its count includes its share of the bonds, so a formally empty shell has one too.", "Energies are from the valence-band top, and states are counted down to −12 eV, or −17 for Pb 6s, Pb 6p, Pa 6d and S 3p. A shell may have gaps between its marks, so its centre is a mean and needn't be a level. Weight in a distant band can pull a mark far out, and the centre too.", "In reality the 5f states of Pa are much changed by spin–orbit coupling and by correlation, which are left out, so their figures are only a rough guide.", "The shares of the highest filled and the lowest empty state are means over any states that are degenerate with them. Those within 0.3 eV can differ, since a flatter band nearby can outweigh that state.", "The rest of the states lies in shells that aren't named, such as most elements' outer s, or in no orbital, as between the atoms. Most metals' empty p shells aren't projected on, so their neighbours' counts and shares take in part of that weight.", "The d shell of Pa is wide enough to take in part of the neighbours' states, so its weight in the filled states can be too high.", "These states are calculated without spin–orbit coupling, which would split Pb 6p.", "The remaining notes are on the crystal's structure and ground state.", "Few compounds of Pa have been made, so a missing competing phase is likelier than usual.", "r²SCAN+rVV10 puts Cu's and Ag's filled d levels too high, so such a compound's gap is typically 0.6 to 1.1 eV too narrow, and can close.", "With spin–orbit coupling a gap in r²SCAN+rVV10 is usually too narrow, so it needn't be nearer the real one than the gap without."], "values": {"filled_shells": {"Ag 4d": {"electrons_per_atom": 9.8, "centre_eV": -3.32, "lower_mark_eV": -4.4, "upper_mark_eV": -1.1}, "Pb 6s": {"electrons_per_atom": 1.9, "centre_eV": -6.94, "lower_mark_eV": -9.3, "upper_mark_eV": -1.6}, "Pb 6p": {"electrons_per_atom": 1.5, "centre_eV": null, "lower_mark_eV": null, "upper_mark_eV": -1.1}, "Pa 6d": {"electrons_per_atom": 2.8, "centre_eV": null, "lower_mark_eV": null, "upper_mark_eV": -1.5}, "Pa 5f": {"electrons_per_atom": 1.7, "centre_eV": -1.59, "lower_mark_eV": -3.9, "upper_mark_eV": -0.6}, "S 3p": {"electrons_per_atom": 4.5, "centre_eV": -2.37, "lower_mark_eV": -4.5, "upper_mark_eV": -0.7}}, "shares_within_0.3_eV_of_the_valence_band_top_percent": {"S 3p": 62, "Ag 4d": 18, "Pa 5f": 6, "Pb 6s": 5, "Pb 6p": 3, "Pa 6d": 3, "the rest": 3}, "shares_within_0.3_eV_of_the_conduction_band_bottom_percent": {"Pa 5f": 91, "S 3p": 3, "Pb 6p": 2, "Pa 6d": 2, "the rest": 2}, "shares_of_the_highest_filled_state_percent": {"S 3p": 63, "Pb 6s": 12, "Ag 4d": 10, "Pa 5f": 8, "Pb 6p": 5, "Pa 6d": 1, "the rest": 2}, "shares_of_the_lowest_empty_state_percent": {"Pa 5f": 92, "Pb 6p": 4, "S 3p": 2, "the rest": 3}}, "structure": {"cell": {"a": 4.052, "b": 17.284, "c": 12.741}, "sites": [["Ag", "4a", 0, 0.0658, 0], ["Pb", "4a", 0, 0.393, 0.151], ["Pb", "4a", 0, 0.4067, 0.794], ["Pa", "4a", 0, 0.2845, 0.4253], ["S", "4a", 0, 0.0007, 0.1718], ["S", "4a", 0, 0.1325, 0.4452], ["S", "4a", 0, 0.2098, 0.0601], ["S", "4a", 0, 0.2305, 0.7879], ["S", "4a", 0, 0.4325, 0.3821]], "relaxed_in": "r²SCAN+rVV10", "starting_structure": "a calculated one from the Alexandria database"}, "ground_state": {"method": "r²SCAN+rVV10", "program": "our DFT code", "energy_above_hull_meV_per_atom": 4, "magnetic_order": "none"}, "notes_on_the_results": {"notes": ["Part of Pb 6p lies far down, among the s bands, which pull its lower mark down to −12.2 eV, and can pull its centre too, which comes out at −3.96 eV, so neither is given as a value.", "Part of Pa 6d lies far down, among the s bands, which pull its lower mark down to −12.4 eV, and can pull its centre too, which comes out at −4.77 eV, so neither is given as a value."]}, "run_times": {"this_property": ["Our DFT code, r²SCAN+rVV10 single point with density of states (18 atoms, 147 k-points, 980-point k-mesh for the density of states): 2.3 min on 16 vCPUs (Intel Xeon)."]}}